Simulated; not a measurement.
{"material": "amorphous SiO₂/largely crystalline HfO₂ with an oxide layer of 50% Al and 50% Ge", "family": "dipole layers between amorphous silica and largely crystalline hafnia", "design": {"dopant": "Ge", "codopant": "Al", "share": 50}, "added_cations_1e14_per_cm2": {"Al": 3.63, "Ge": 3.63}, "method": "Learned potentials made this structure. NEP89 quenched the two films, and PET-MAD relaxed them, and then, with every mass set to 25 u, melted the middle of the stack at 5000 K, held it at 3200 K for 4.5 ps, cooled it to 1400 K in 9 ps and then to 100 K, and relaxed it. r²SCAN at 500 eV (PAW, Γ point, dipole correction) then relaxed it for up to 12 steps, towards 0.12 eV/Å. Atoms tagged 0 stayed where the potentials put them, and those tagged 2 moved as one body. The undoped stacks' and crystalline oxides' values were calculated beforehand in the DFT code, with the same PAW files. A threshold shift is the vacuum step of a blank, which is the same stack with a layer of HfO₂, less this stack's.", "check_against_measurements": "This method missed its check: for six elements, differences between mean shifts were 0.32 V off, where 0.25 was allowed and predicting no change gives 0.44. That supports a large change's direction, and not its size. The other quantities are unchecked. Measured with Al alone, in other stacks: +40 mV for each 10¹⁴/cm² (Suarez-Segovia et al., IEEE Electron Device Letters), and +0.12 V for 0.56 nm of its oxide (Zheng et al., IEEE Transactions on Electron Devices, 2022). No measured shift was compared for Ge.", "limits": "There is no silicon channel, gate metal or fixed charge, and the layer was put at the interface by hand. The potentials have no explicit long-range electrostatics. PET-MAD's energies favour large dipoles more than r²SCAN's do, so it probably exaggerates differences between layers. The slab's free faces can set its gap. The melt's height is fixed by an assumed volume for each oxide, which the added thickness mostly repeats.", "note": "This is one small glass. Its step scatters from glass to glass by 0.6 to 1.2 V, depending on the layer, so only the mean of many is a prediction. A state's shares are as the DFT code divides it among the atoms, and another division would give other shares.", "zero_of_the_shifts": "The blank only adds HfO₂ to HfO₂, which should shift nothing, yet its vacuum step lies 0.26 ± 0.05 V from that of the stack with no layer, for an unknown cause. So the zero of these shifts is unsure by about that much, and those from the blank were mostly more negative than the measured ones.", "threshold_shift_of_all_cells_V": {"mean": 0.237, "standard_error": 0.084, "cells": 124, "mean_from_the_stack_with_no_layer": 0.502}, "r2SCAN": {"vacuum_step_hafnia_less_silica_eV": 0.602, "slab_gap_eV": 3.652, "highest_filled_state_shares": {"O": 0.95, "Si": 0.0, "Hf": 0.03, "Al": 0.0, "Ge": 0.01}, "lowest_empty_state_shares": {"O": 0.69, "Si": 0.3, "Hf": 0.0, "Al": 0.0, "Ge": 0.01}, "threshold_shift_V": -1.376, "largest_force_left_eV_per_angstrom": 0.088, "dopants": {"Al": {"effective_coordination_number": 3.87, "oxygen_bond_angstrom": 1.754, "share_of_its_oxygens_on_Si": 0.23, "share_of_its_oxygens_on_Hf": 0.38}, "Ge": {"effective_coordination_number": 3.92, "oxygen_bond_angstrom": 1.763, "share_of_its_oxygens_on_Si": 0.29, "share_of_its_oxygens_on_Hf": 0.36}}, "Si_O_Si_bridges": 43, "oxygens_on_one_Si": 8, "O_O_bonds": 0}, "structure_from_the_learned_potentials": {"cell_angstrom": [10.5, 10.5, 29.0], "elements": "O O O O O O Si O O O O Si O Si O O O O O O Si Si O O O Si O O Si Si O O Si O O O Si Si O O O Si O Si O Si O O O O O Si Si Si O O Si Si O Si O Si O Si O O O Si O O O Si O O O Hf O O O Hf Hf Hf O O O Hf Hf O O O O O O O O O O O Hf O O Hf O Hf O Hf O O Hf Hf O O Hf O O Hf Hf Hf O O O O O Hf Hf Hf O O O O O O Hf O O O Hf Hf O O Hf Hf O O O Al O O Al O O O Al Ge O O O Ge Ge Ge O O Al O O O", "tags": "1000110101101101010001000110101111010011010010111001100011011011001000101211222212112122121222211111122121122121211221122221211112122112111222121111111111111111111111", "positions_angstrom": [[6.99, 0.558, 13.629], [0.661, 9.747, 8.239], [6.392, 0.08, 5.974], [7.056, 6.276, 7.864], [9.146, 3.89, 11.514], [9.038, 2.182, 9.582], [3.548, 4.322, 8.486], [0.814, 8.541, 12.318], [1.014, 5.761, 5.616], [2.188, 8.463, 10.033], [7.5, 0.679, 16.233], [2.032, 4.522, 5.915], [3.519, 9.081, 12.176], [6.355, 10.095, 9.822], [0.21, 8.219, 6.121], [8.971, 1.488, 12.253], [8.786, 9.761, 6.964], [3.405, 5.356, 9.715], [6.623, 9.384, 8.388], [3.448, 2.837, 9.133], [7.683, 5.137, 8.795], [5.058, 8.525, 12.252], [4.848, 4.446, 7.517], [6.923, 8.059, 6.039], [3.56, 4.6, 5.263], [10.242, 6.578, 9.592], [6.118, 6.366, 14.52], [0.083, 6.417, 8.028], [1.678, 9.894, 9.46], [8.781, 2.547, 7.988], [5.585, 8.949, 13.659], [7.195, 5.37, 12.454], [2.274, 8.224, 11.671], [5.184, 6.913, 12.08], [0.452, 0.403, 5.861], [2.293, 4.208, 11.863], [10.4, 6.648, 6.418], [6.131, 1.59, 6.542], [0.805, 5.687, 10.348], [9.346, 10.179, 14.318], [1.228, 3.154, 5.466], [2.317, 5.463, 10.926], [7.602, 1.926, 7.101], [0.953, 1.858, 6.427], [9.91, 8.044, 10.127], [5.069, 4.354, 5.91], [8.716, 5.855, 9.93], [5.82, 9.046, 10.88], [4.705, 4.535, 13.141], [2.431, 1.623, 7.037], [10.278, 2.245, 7.481], [1.622, 2.948, 12.592], [9.614, 2.374, 11.105], [3.51, 1.493, 8.229], [5.62, 2.829, 5.59], [5.017, 1.381, 7.695], [8.42, 0.214, 13.052], [7.909, 4.799, 11.2], [8.871, 6.285, 5.931], [5.715, 5.782, 13.11], [0.578, 10.379, 10.59], [7.275, 6.494, 6.272], [6.858, 4.42, 9.985], [10.21, 9.161, 11.298], [2.263, 4.556, 7.527], [8.531, 4.134, 7.857], [6.587, 1.069, 10.08], [10.399, 9.663, 6.794], [6.222, 5.468, 5.518], [3.064, 0.186, 9.038], [2.599, 6.686, 11.904], [7.186, 9.444, 6.853], [2.429, 4.251, 18.145], [4.116, 10.229, 23.724], [4.066, 9.235, 19.599], [9.49, 8.034, 19.459], [9.352, 2.582, 21.723], [7.612, 7.789, 23.679], [7.618, 10.231, 23.727], [5.863, 3.83, 23.307], [5.78, 2.792, 19.638], [7.615, 1.171, 22.202], [9.321, 1.491, 18.27], [7.514, 1.401, 20.103], [4.114, 2.536, 23.674], [0.688, 0.57, 18.009], [4.118, 6.416, 22.201], [9.365, 0.052, 21.913], [5.392, 2.532, 14.879], [4.112, 4.979, 23.732], [9.4, 9.656, 17.274], [2.358, 2.576, 21.722], [0.618, 4.976, 23.737], [9.36, 7.83, 21.721], [5.867, 0.053, 21.91], [7.518, 3.863, 19.88], [9.366, 4.477, 18.377], [5.997, 9.487, 18.094], [2.444, 2.761, 19.632], [7.766, 6.704, 19.929], [0.688, 3.92, 19.966], [5.868, 9.081, 23.299], [5.861, 2.579, 21.719], [4.112, 5.412, 18.545], [7.613, 4.981, 23.736], [9.353, 2.918, 19.673], [9.216, 6.986, 14.722], [0.608, 2.534, 23.677], [9.362, 3.831, 23.311], [5.94, 8.139, 19.57], [5.867, 5.3, 21.917], [4.897, 10.44, 15.916], [7.615, 6.419, 22.207], [4.023, 6.726, 20.103], [5.828, 1.49, 18.098], [2.369, 9.078, 23.3], [0.619, 6.413, 22.204], [7.571, 0.345, 18.37], [2.585, 1.412, 18.098], [2.374, 7.825, 21.715], [7.608, 2.538, 23.68], [4.122, 7.787, 23.672], [9.366, 5.304, 21.924], [2.344, 8.202, 19.582], [4.115, 1.167, 22.199], [0.698, 5.301, 18.476], [0.628, 6.706, 20.049], [7.88, 9.216, 19.627], [0.726, 1.422, 19.931], [0.624, 7.784, 23.671], [4.141, 1.417, 20.071], [2.367, 5.298, 21.914], [9.366, 9.082, 23.304], [0.572, 9.294, 19.449], [10.039, 6.984, 17.696], [0.616, 10.225, 23.73], [7.395, 5.314, 18.376], [4.242, 0.141, 18.034], [4.102, 4.004, 20.014], [2.363, 0.05, 21.911], [0.614, 1.166, 22.204], [2.364, 3.83, 23.307], [2.363, 9.451, 17.6], [5.868, 7.828, 21.715], [5.691, 4.202, 18.081], [5.354, 8.779, 15.372], [7.204, 8.499, 15.731], [0.535, 4.984, 16.257], [6.107, 1.002, 15.108], [8.767, 9.535, 11.908], [2.934, 3.86, 15.391], [7.859, 5.64, 16.557], [7.582, 6.76, 15.324], [4.038, 3.246, 14.152], [0.671, 3.31, 13.869], [4.153, 7.778, 16.04], [0.703, 2.056, 16.476], [1.22, 3.426, 15.559], [10.411, 6.672, 15.908], [8.486, 9.773, 15.774], [1.262, 7.653, 15.531], [5.776, 6.698, 18.248], [2.572, 7.973, 16.591], [2.96, 2.193, 13.165], [0.715, 2.337, 11.38], [2.43, 6.83, 18.035]]}, "structure_after_r2SCAN": {"cell_angstrom": [10.5, 10.5, 29.0], "elements": "O O O O O O Si O O O O Si O Si O O O O O O Si Si O O O Si O O Si Si O O Si O O O Si Si O O O Si O Si O Si O O O O O Si Si Si O O Si Si O Si O Si O Si O O O Si O O O Si O O O Hf O O O Hf Hf Hf O O O Hf Hf O O O O O O O O O O O Hf O O Hf O Hf O Hf O O Hf Hf O O Hf O O Hf Hf Hf O O O O O Hf Hf Hf O O O O O O Hf O O O Hf Hf O O Hf Hf O O O Al O O Al O O O Al Ge O O O Ge Ge Ge O O Al O O O", "tags": "1000110101101101010001000110101111010011010010111001100011011011001000101211222212112122121222211111122121122121211221122221211112122112111222121111111111111111111111", "positions_angstrom": [[7.224, 0.588, 13.653], [0.661, 9.747, 8.239], [6.392, 0.08, 5.974], [7.056, 6.276, 7.864], [9.259, 3.865, 11.495], [9.108, 2.189, 9.573], [3.548, 4.322, 8.486], [0.909, 8.559, 12.325], [1.014, 5.761, 5.616], [2.253, 8.489, 10.051], [7.928, 0.719, 16.197], [2.032, 4.522, 5.915], [3.619, 9.084, 12.218], [6.397, 10.113, 9.824], [0.21, 8.219, 6.121], [9.175, 1.44, 12.189], [8.786, 9.761, 6.964], [3.46, 5.403, 9.67], [6.623, 9.384, 8.388], [3.448, 2.837, 9.133], [7.683, 5.137, 8.795], [5.17, 8.556, 12.299], [4.848, 4.446, 7.517], [6.923, 8.059, 6.039], [3.56, 4.6, 5.263], [10.303, 6.547, 9.603], [6.465, 6.394, 14.522], [0.083, 6.417, 8.028], [1.69, 9.889, 9.462], [8.781, 2.547, 7.988], [5.766, 9.019, 13.657], [7.406, 5.48, 12.404], [2.371, 8.248, 11.693], [5.307, 6.946, 12.154], [0.452, 0.403, 5.861], [2.484, 4.213, 11.818], [10.4, 6.648, 6.418], [6.131, 1.59, 6.542], [0.882, 5.662, 10.341], [9.646, 10.208, 14.227], [1.228, 3.154, 5.466], [2.407, 5.485, 10.918], [7.602, 1.926, 7.101], [0.953, 1.858, 6.427], [9.986, 8.005, 10.154], [5.069, 4.354, 5.91], [8.778, 5.826, 9.9], [5.868, 9.081, 10.89], [4.99, 4.545, 13.115], [2.431, 1.623, 7.037], [10.278, 2.245, 7.481], [1.842, 2.936, 12.548], [9.777, 2.369, 11.068], [3.51, 1.493, 8.229], [5.62, 2.829, 5.59], [5.017, 1.381, 7.695], [8.621, 0.209, 13.046], [8.028, 4.777, 11.179], [8.871, 6.285, 5.931], [5.95, 5.83, 13.142], [0.595, 10.374, 10.586], [7.275, 6.494, 6.272], [6.918, 4.406, 10.008], [10.277, 9.133, 11.318], [2.263, 4.556, 7.527], [8.531, 4.134, 7.857], [6.649, 1.095, 10.01], [10.399, 9.663, 6.794], [6.222, 5.468, 5.518], [3.064, 0.186, 9.038], [2.685, 6.704, 11.891], [7.186, 9.444, 6.853], [2.944, 4.293, 18.1], [4.654, 10.259, 23.693], [4.562, 9.255, 19.594], [9.982, 8.052, 19.485], [9.89, 2.612, 21.692], [8.15, 7.819, 23.648], [8.156, 10.262, 23.696], [6.401, 3.86, 23.276], [6.309, 2.836, 19.603], [8.153, 1.202, 22.17], [9.833, 1.486, 18.253], [8.039, 1.44, 20.066], [4.652, 2.566, 23.643], [1.201, 0.579, 18.001], [4.656, 6.446, 22.17], [9.903, 0.082, 21.882], [5.663, 2.542, 14.845], [4.651, 5.01, 23.701], [9.834, 9.662, 17.188], [2.896, 2.606, 21.69], [1.156, 5.006, 23.705], [9.898, 7.86, 21.69], [6.405, 0.083, 21.878], [8.039, 3.909, 19.846], [9.88, 4.471, 18.333], [6.492, 9.521, 18.091], [2.958, 2.809, 19.597], [8.284, 6.728, 19.902], [1.207, 3.946, 19.924], [6.406, 9.111, 23.268], [6.399, 2.61, 21.687], [4.635, 5.448, 18.503], [8.151, 5.011, 23.705], [9.866, 2.931, 19.642], [9.614, 7.071, 14.708], [1.146, 2.564, 23.646], [9.9, 3.861, 23.28], [6.451, 8.156, 19.545], [6.405, 5.33, 21.886], [5.305, 10.472, 15.965], [8.153, 6.45, 22.175], [4.558, 6.754, 20.058], [6.34, 1.531, 18.062], [2.907, 9.108, 23.268], [1.157, 6.444, 22.173], [8.076, 0.369, 18.342], [3.067, 1.455, 18.068], [2.912, 7.855, 21.683], [8.146, 2.568, 23.648], [4.66, 7.817, 23.641], [9.904, 5.334, 21.893], [2.84, 8.225, 19.575], [4.653, 1.197, 22.168], [1.206, 5.328, 18.449], [1.153, 6.73, 20.025], [8.393, 9.25, 19.604], [1.245, 1.449, 19.904], [1.162, 7.814, 23.64], [4.666, 1.442, 20.022], [2.905, 5.328, 21.883], [9.904, 9.113, 23.273], [1.058, 9.314, 19.413], [10.469, 6.993, 17.701], [1.154, 10.255, 23.699], [7.931, 5.342, 18.33], [4.728, 0.186, 18.086], [4.627, 4.041, 19.966], [2.901, 0.08, 21.879], [1.152, 1.196, 22.173], [2.902, 3.86, 23.276], [2.843, 9.483, 17.593], [6.406, 7.859, 21.683], [6.222, 4.241, 18.042], [5.734, 8.824, 15.386], [7.578, 8.534, 15.644], [0.938, 5.018, 16.213], [6.464, 1.069, 15.179], [8.833, 9.49, 11.917], [3.229, 3.889, 15.278], [8.329, 5.638, 16.474], [7.966, 6.783, 15.285], [4.314, 3.224, 14.077], [0.918, 3.289, 13.837], [4.577, 7.78, 16.047], [1.134, 2.054, 16.435], [1.534, 3.444, 15.512], [10.792, 6.714, 15.912], [8.88, 9.791, 15.733], [1.669, 7.674, 15.544], [6.313, 6.738, 18.201], [2.996, 7.999, 16.588], [3.215, 2.196, 13.067], [0.887, 2.371, 11.324], [2.902, 6.863, 18.021]]}, "run_times": ["melt and quench of 2 cells with the learned potential PET-MAD, 64 runs (166 atoms): 2,075 to 5,449 s each on 4 vCPUs (AMD EPYC, Intel Xeon).", "r²SCAN relaxation, 128 runs (166 atoms): 101 to 726 s each on 16 vCPUs (AMD EPYC, Intel Xeon).", "HSE06 single point, 4 runs (166 atoms): 355 to 490 s each on 16 vCPUs (AMD EPYC)."]}